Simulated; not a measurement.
{"fragment": "Ni(dmap)2", "formula": "NiC10H24N2O2", "covered_by": "C2H5*, 8 in the cell, or 4.9 a nm²", "abbreviations": {"dmap": "1-dimethylamino-2-propoxide, C5H12NO"}, "face": "NiAl(110)", "about": "Part of a network of reactions for the thermal atomic layer deposition of NiAl on itself. The slab was cut from the crystal at rev-vdW-DF2's lattice (a = 2.881 Å), and is 6.2 Å thick, with its lowest 50% of atoms held and Al and Ni outermost. In rev-vdW-DF2 it had the lowest surface energy of 8 endings of 5 low-index faces that aren't polar, each in its smallest cell, at chemical potentials midway between those of the film's equilibria with its two neighbouring solids. In rev-vdW-DF2's tests of this slab with Cl, CO and an adatom, a finer k-mesh than the energies' moved an energy of adsorption by up to 0.02 eV (1.2%), a wider cell (where the site was the same) by 0.01 eV (1.1%), and more held layers by 0.04 eV (2.9%), where the percentages are of those energies' mean size.", "method": "Plane-wave PAW DFT in our DFT code. rev-vdW-DF2 made the structures and vibrations, from starts that learned potentials proposed, and r²SCAN+rVV10, optB88-vdW and RPBE are single points on those structures. optB88-vdW is close kin to rev-vdW-DF2, so their agreement shows little. RPBE has no dispersion, so it binds large fragments too weakly, to the slab and to each other. A star marks what is adsorbed. Energies are electronic, with no zero-point energy unless they say so. PET-MAD ran with D3 dispersion. The slab is Al56Ni56, with its lowest 56 atoms held, in a cell of 1.64 nm² by 27.5 Å, with a dipole correction. Its k-mesh is 2×2 shifted for structures and 3×3 for energies, which are extrapolated from a Gaussian smearing of 0.2 eV. Each energy had a search for lower electronic states. rev-vdW-DF2's also tested for a magnet, and the other methods have spin only where it found one. In a bond or a structure the slab's atoms are marked (s) and the layer's (l), and z is from the slab's highest atom under the layer alone. Atoms count as bonded within 1.22 times the sum of their covalent radii plus 0.1 Å, and hollows of different stacking aren't told apart. Wavenumbers are with the slab held still, so by the reduced mass the stretch of a bond to one of its atoms is too low, by up to about half where that atom is much the lighter. The layer is held still too, so the stretch of a heavy atom's bond to one of its light atoms can be several times too low. The layer's copies are spectators, and whatever the equation names is added to them. Every structure has that same count, which stay whole on the slab but are arranged anew, and its energy is taken against the layer alone, as its own search arranged it, which needn't be the lowest way. What is added can squeeze the spectators into the rest of a small cell, which can cost more than on a wide face at this coverage. Only a metal atom that is added, bare or in a complex, may bond to spectators, and not if one of its ligands is their like. Any other bond to one counts as another species, and so as another step. Whether such a layer would form, or last at a process's temperature, isn't tested here.", "the_layer_alone_in_rev-vdW-DF2": {"copies_by_their_bonds": {"C to 1 Al": 5, "C to 1 Al and 1 Ni": 2, "C to 1 Ni": 1}}, "known_errors": ["Against 9 binding energies of H, O and small molecules on Ru, Rh and Ir, derived from measurements, the mean absolute error was 0.33 eV (29% of the mean size) in rev-vdW-DF2, 0.49 (43%) in r²SCAN+rVV10, 0.33 (29%) in optB88-vdW and 0.29 (25%) in RPBE. In rev-vdW-DF2, all of them were too strong. RPBE's error is mostly that of NH₃ and two alkanes, which it binds too weakly or not at all. In rev-vdW-DF2, 7 differences between them of over 0.2 eV (0.61 on average) were 25% off, and 100% had the right sign. So rev-vdW-DF2 missed our pass mark (0.2 eV and 25%, with differences under 50% off and 85% right in sign). Trends between faces are barely tested. No measured case had a halogen, a precursor or a large ligand, or was on Mo or a compound.", "In all 26 whole reactions that were checked against tabulated enthalpies (of metal halides, carbonyls and RuO₄), all four methods put the way from the gaseous precursor to the film too far uphill, by a mean 1.6 to 1.9 eV a molecule (47% to 57% of the mean size). Their spread doesn't show this error, and how it's shared among the steps is unknown.", "That check is of clean faces. Among spectators only two values were checked, water's binding among O on Ru and CO's barrier to burning among O on Rh (with 0.44 of a layer, against the measured 0.5), and the mean absolute error was 0.18 eV (20% of the mean size) in rev-vdW-DF2, 0.33 (37%) in r²SCAN+rVV10, 0.18 (21%) in optB88-vdW and 0.27 (30%) in RPBE. These are too few for a pass.", "A lower arrangement may exist. A fragment that is no step's reactant has seldom had such a start.", "Of 161 random states and tops on covered faces, a search twice as long from another seed found one lower by over 0.1 eV for 29 (18%), by 1.12 eV at most, and only a higher one for 25. It found one for 1 of the 2 that had none.", "In 14 random cases with no spin in the narrower cells, VASP's r²SCAN+rVV10 gave the saddles' heights over their two ends within 0.008 eV of this program's on average (1.0% of their mean size), and 0.04 eV at worst."], "search": "The learned potential PET-MAD relaxed 56 starts, and then 48 changes to the lowest. The starts brought the free molecule down onto the layer or into a hole in it, or took its poses from the clean face, so a lower form may lie behind a barrier. One more had DFT's state on the clean face, held while the spectators settled. Another learned potential relaxed the lowest again. DFT relaxed 5 of the proposed structures.", "reaction": "Ni(dmap)2(g) → Ni(dmap)2*", "its_energy_eV": {"covered": {"rev-vdW-DF2": -0.79, "r²SCAN+rVV10": -0.82, "optB88-vdW": -1.1, "RPBE": 0.31, "range": "1.41 eV, 187% of their mean size (0.31 eV without RPBE)", "signs": "differ, but only by RPBE's"}, "clean": {"rev-vdW-DF2": -2.03, "r²SCAN+rVV10": -2.5, "optB88-vdW": -2.34, "RPBE": -0.29}}, "rise_from_the_clean_face_eV": {"rev-vdW-DF2": 1.23, "r²SCAN+rVV10": 1.68, "optB88-vdW": 1.23, "RPBE": 0.6, "range": "1.08 eV, 91% of their mean size (0.45 eV without RPBE)", "signs": "agree"}, "in_rev-vdW-DF2": {"bonded": "it lies clear of the slab", "bonded_on_the_clean_face": "O to 1 Al (×2)", "bonds_to_the_slab_Å": "none, and the nearest contact is 4.46 Å", "own_bonds_Å": {"C2–C6": 1.53, "Ni1–O8": 1.83, "C6–O8": 1.41, "C6–C9": 1.52, "Ni1–N12": 1.94, "C9–N12": 1.5, "N12–C13": 1.48, "N12–C17": 1.48, "C21–C25": 1.52, "Ni1–O27": 1.83, "C25–O27": 1.41, "C25–C28": 1.52, "Ni1–N31": 1.94, "C28–N31": 1.5, "N31–C32": 1.48, "N31–C36": 1.48}, "bader_charge_e": 0.17, "bader_charges_e": {"Ni1": 0.9, "C2": 0.02, "C6": 0.56, "O8": -1.03, "C9": 0.28, "N12": -0.9, "C13": 0.29, "C17": 0.29, "C21": 0.02, "C25": 0.56, "O27": -1.03, "C28": 0.28, "N31": -0.9, "C32": 0.29, "C36": 0.29}, "work_function_eV": {"the_layer_alone": 4.01, "with_it": 3.43}, "wavenumbers_cm-1": "28 31 35 45 55 58 66 91 107 129 152 155 191 202 211 227 230 235 251 263 266 268 293 299 306 315 367 376 405 420 424 486 489 499 512 533 545 606 665 816 823 849 852 902 904 924 926 969 973 993 997 1059 1061 1067 1069 1081 1086 1118 1122 1163 1165 1171 1174 1229 1233 1251 1254 1286 1288 1304 1307 1345 1346 1352 1355 1376 1376 1401 1404 1420 1420 1425 1428 1431 1433 1440 1442 1443 1444 1445 1446 1457 1459 2768 2773 2902 2904 2906 2907 2912 2916 2938 2940 2991 3004 3006 3007 3011 3014 3016 3017 3017 3020 3054 3056 3057 3057", "to_the_nearest_spectators_Å": ["H11–H(l) 2.37", "O8–H(l) 2.46", "H23–H(l) 2.48"], "structure_Å": "Ni1 0.00 0.00 5.96; C2 1.01 -3.93 5.87; H3 0.81 -4.02 4.80; H4 1.95 -4.45 6.10; H5 0.20 -4.44 6.42; C6 1.07 -2.46 6.29; H7 1.32 -2.43 7.38; O8 -0.17 -1.82 6.06; C9 2.12 -1.69 5.52; H10 3.16 -1.97 5.75; H11 1.95 -1.84 4.44; N12 1.91 -0.23 5.79; C13 2.49 0.58 4.70; H14 3.59 0.43 4.66; H15 2.26 1.64 4.88; H16 2.05 0.28 3.74; C17 2.53 0.17 7.07; H18 2.13 -0.45 7.89; H19 2.29 1.22 7.26; H20 3.63 0.04 7.02; C21 -0.99 3.93 5.89; H22 -1.88 4.47 6.23; H23 -0.95 3.96 4.79; H24 -0.10 4.45 6.28; C25 -0.99 2.48 6.38; H26 -1.05 2.50 7.50; O27 0.18 1.82 5.96; C28 -2.17 1.69 5.85; H29 -2.21 1.80 4.75; H30 -3.15 1.99 6.27; N31 -1.91 0.24 6.13; C32 -2.28 -0.11 7.53; H33 -2.00 -1.15 7.71; H34 -3.37 0.03 7.67; H35 -1.74 0.54 8.23; C36 -2.68 -0.62 5.20; H37 -3.77 -0.45 5.34; H38 -2.41 -0.37 4.17; H39 -2.43 -1.67 5.40; H(l) 2.62 -3.14 2.57; H(l) -0.46 -2.29 3.65; H(l) -2.21 4.48 2.72"}, "notes": ["Ni(dmap)2* is bound differently on the clean face (O to 1 Al (×2)), so the two faces' values are of unlike states."], "run_times": ["a search for a fragment's layers with the learned potential PET-MAD (238 atoms): 16,288 s on 16 vCPUs (Intel Xeon).", "anneals by molecular dynamics, and relaxations with a learned potential, and not DFT (168 atoms): 111 s on one shared H100.", "relaxations with a learned potential, and not DFT, 2 runs (168 to 207 atoms): 2 s each on one shared H100.", "rev-vdW-DF2 relaxation of a slab in our DFT code, 9 runs (168 to 207 atoms): 382 to 3,804 s each on 16 vCPUs (AMD EPYC, Intel Xeon).", "rev-vdW-DF2 single point on a slab in our DFT code, with a search for lower electronic states, 3 runs (168 atoms): 129 to 836 s each on 16 vCPUs (AMD EPYC, Intel Xeon).", "a search for a fragment's poses with the learned potential PET-MAD (151 atoms): 1,405 s on 16 vCPUs (AMD EPYC).", "a search for a fragment's poses among spectators with the learned potential PET-MAD (207 atoms): 1,137 s on 16 vCPUs (AMD EPYC).", "a search for spectators' places around a held fragment with the learned potential PET-MAD (207 atoms): 318 s on 16 vCPUs (Intel Xeon).", "r²SCAN+rVV10 single point on a slab in our DFT code, with a search for lower electronic states (168 atoms): 371 s on 16 vCPUs (AMD EPYC).", "optB88-vdW single point on a slab in our DFT code, with a search for lower electronic states (168 atoms): 185 s on 16 vCPUs (Intel Xeon).", "RPBE single point on a slab in our DFT code, with a search for lower electronic states (168 atoms): 142 s on 16 vCPUs (Intel Xeon).", "rev-vdW-DF2 single point on a slab in our DFT code, with a search for lower electronic states (207 atoms): 391 s on 32 vCPUs (Intel Xeon).", "rev-vdW-DF2 force constants of an adsorbate by finite differences in our DFT code, 7 runs (207 atoms): 826 to 5,221 s each on 16 vCPUs (AMD EPYC, Intel Xeon).", "r²SCAN+rVV10 single point on a slab in our DFT code, with a search for lower electronic states (207 atoms): 198 s on 32 vCPUs (AMD EPYC).", "optB88-vdW single point on a slab in our DFT code, with a search for lower electronic states (207 atoms): 140 s on 32 vCPUs (Intel Xeon).", "RPBE single point on a slab in our DFT code, with a search for lower electronic states (207 atoms): 44 s on 32 vCPUs (AMD EPYC)."]}